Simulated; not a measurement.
{"formula": "Hg2SnSe4", "space_group": "I-4", "property": "Mössbauer parameters", "of": {"nucleus": "119Sn"}, "method": {"name": "r²SCAN+rVV10", "program": "dft", "known_error": "In our tests its isomer shifts missed 27 measured ones by 0.12 mm/s on average, and its splittings were typically a quarter off, and too large for tin(II)."}, "notes": ["The parameters are for atoms at rest. Velocities are for the γ ray of 23.87 keV. The splitting has the sign of eQVzz, for the excited level's tabulated quadrupole moment Q of −132 mb (Stone, IAEA, INDC(NDS)-0833, 2021).", "The isomer shift is against CaSnO₃ or SnO₂, from the density at the nucleus by a straight line that is fitted to the measured shifts of 27 sites. How well it ranks similar crystals hasn't been tested.", "Spin–orbit coupling is left out, which can move the gradients at and beside Hg and Sn. In our tests it moved some heavy elements' by next to nothing, and Bi's in Bi₂Se₃ by over half.", "The remaining notes are on the crystal's structure and ground state.", "Without spin–orbit coupling, a narrow gap in r²SCAN+rVV10 of a compound of Sb, Te, Hg or Tl can be too wide as well as too narrow.", "With spin–orbit coupling a gap in r²SCAN+rVV10 is usually too narrow, so it needn't be nearer the real one than the gap without."], "values": {"sites": {"Sn": {"isomer_shift_mm_per_s": 1.64, "quadrupole_splitting_mm_per_s": 0.12, "Vzz_1e21_V_per_m2": -1.42, "asymmetry": 0, "Vzz_axis": "along c"}}}, "structure": {"cell": {"a": 5.821, "c": 11.62}, "sites": [["Hg", "2a", 0, 0, 0], ["Hg", "2c", 0, 0.5, 0.25], ["Sn", "2b", 0, 0, 0.5], ["Se", "8g", 0.2069, 0.2734, 0.637]], "relaxed_in": "r²SCAN+rVV10", "starting_structure": "a measured one from the Crystallography Open Database"}, "ground_state": {"method": "r²SCAN+rVV10", "program": "dft", "energy_above_hull_meV_per_atom": 12, "magnetic_order": "none"}, "notes_on_the_results": {"notes": ["By Löwdin's projections, Sn's valence shell holds 1.28 s and 2.08 p electrons, of which the p orbital along the axis of Vzz holds 0.68 electrons, and the two across it 0.70 each on average. These counts move charge from anions to cations, so they compare only between sites with like neighbours, and to about 0.03 electron. In our tests an imbalance of under 0.2 electron followed the gradient poorly. In a few test crystals an s electron was worth about +3.6 mm/s of shift, and a p electron −0.4."]}, "run_times": {"this_property": ["r²SCAN+rVV10 single point with electric field gradients (7 atoms, 200 k-points): 22 s on 4 vCPUs (AMD EPYC).", "r²SCAN+rVV10 single point (7 atoms, 200 k-points): 31 s on 4 vCPUs (AMD EPYC).", "Together these used 3.5 vCPU-minutes."]}}